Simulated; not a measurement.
{"formula": "BeTe", "space_group": "P6_3mc", "property": "point defect", "of": {"defect": "F on Te's site"}, "method": {"name": "DD-RSH-CAM supercell at one k-point, with the atoms held where r²SCAN left them after a search in PBEsol, and corrected for its size", "program": "VASP 6.6.1, with our DFT code for the band gap and the permittivities, and pydefect 0.10.1 for the correction", "known_error": "Seventeen donors' levels were 0.19 eV from measured ones on average, but the six deeper than 0.1 eV were 0.4 off and the worst 1.7."}, "notes": ["Charges from +1 to −1 were calculated, in a supercell of 48 atoms whose images lie 10.3 Å apart. There, at one mean-value k-point, away from Γ, VASP relaxed eleven defect structures with PBEsol, and then, with r²SCAN, the best at each charge that the defect held. A relaxation stops, often at its first step in the second functional, once it is predicted to gain under 4 meV more in the first or 8 meV in the second, and that gain is counted. One that runs out of steps may have up to 50 meV left. The size correction (after Kumagai and Oba) uses a static permittivity of 7.9 to 8.3 by axis.", "Only the nearest neighbours are listed, so longer bonds may be left out.", "The remaining notes are on the crystal's structure and ground state.", "The gap in r²SCAN is typically 20 to 30% too narrow, by our tests.", "With spin–orbit coupling a gap in r²SCAN is usually too narrow, so it needn't be nearer the real one than the gap without."], "caution": "Some of these results are doubtful; see the notes after them.", "structure": {"cell": {"a": 3.987, "c": 6.582}, "sites": [["Be", "2b", "1/3", "2/3", 0], ["Te", "2b", "1/3", "2/3", 0.3736]], "relaxed_in": "r²SCAN", "starting_structure": "a calculated one from the Materials Project"}, "values": {"host_band_gap_eV": 3.15, "stable_charges": [1, 0, -1], "transition_levels": [{"charges": "+1/0", "above_valence_band_eV": 1.99, "below_conduction_band_eV": 1.16}, {"charges": "0/-1", "above_valence_band_eV": 2.0, "below_conduction_band_eV": 1.15}]}, "ground_state": {"method": "r²SCAN", "program": "our DFT code", "energy_above_hull_meV_per_atom": 6, "magnetic_order": "none"}, "notes_on_the_results": {"notes": ["VASP then ran DD-RSH-CAM on three of the defect's structures and on the perfect cell, with the atoms held. Those are the states that were stable in r²SCAN or might become so, and the hybrid hasn't tested any other charge. The valence-band top is the perfect cell's highest level, moved by r²SCAN's step from its k-point to the true top, and the gap of 3.2 eV is DD-RSH-CAM's by our DFT code. These values leave out spin–orbit coupling, which narrows the ground state's gap by 0.29 eV. DD-RSH-CAM's share of exact exchange falls from 100% at short range to 15% at long range, which is the inverse of the crystal's electronic permittivity, and is half way between at 0.4 Å.", "As the Fermi level rises through the gap, the defect's charge goes from +1 to 0, then −1. (+1/0) lies 1.99 eV above the valence-band top and 1.16 eV below the conduction-band bottom. (0/−1) lies 2.00 eV above the valence-band top and 1.15 eV below the conduction-band bottom.", "Counting from the valence-band top, the study from r²SCAN's energies, in HSE06's gap of 2.9 eV, has (+1/0) at 1.79 eV; (0/−1) at 1.84 eV. That puts (+1/0) 1.13 eV and (0/−1) 1.08 eV below HSE06's conduction-band bottom.", "At a charge of +1, it has 2 Be at 1.63 Å, where Te had 4 Be at 2.45 Å (of which 2 Be are now 3.64 to 3.76 Å away), and lies 1.0 Å off the site. At a charge of 0, with one unpaired electron and 59% of the atoms' spin on two Be, it has 2 Be at 1.60 Å, where Te had 4 Be at 2.45 Å (of which 2 Be are now 3.41 Å away), and lies 1.1 Å off the site. At a charge of −1, it has 2 Be at 1.60 Å, where Te had 4 Be at 2.45 Å (of which 2 Be are now 3.05 to 3.18 Å away), and lies 1.2 Å off the site, and one Be atom has moved 1.4 Å off its site.", "The charge 0 is stable by only 0.01 eV, which is within this method's error, so it may not be stable at all.", "The remaining notes are on the crystal's structure and ground state.", "The crystal lies 6 meV per atom above another structure of this formula, one from the Materials Project in space group F-43m."]}, "run_times": {"this_property": ["Our DFT code, r²SCAN DFPT permittivity and Born charges with their ground state (4 atoms, 144 k-points, 600-point k-mesh for the density and further k-points of its own for the field's response): 29 s on 4 vCPUs (AMD EPYC).", "Our DFT code, RPA@r²SCAN dielectric matrix at one q-point with its ground state (4 atoms, 2×2×2 k-mesh, 813 empty bands, 150 eV screening cutoff): 6 s on 4 vCPUs (AMD EPYC).", "Our DFT code, DD-RSH-CAM single point (4 atoms, 144 k-points): 14 s on 16 vCPUs (AMD EPYC).", "Our DFT code, r²SCAN single point (4 atoms, 144 k-points): 3 s on 4 vCPUs (AMD EPYC).", "Our DFT code, HSE06 single point (4 atoms, 144 k-points): 9 s on 16 vCPUs (AMD EPYC).", "Our DFT code, r²SCAN single point with band energies (4 atoms, 320 k-points, bands at 4 k-points): 8 s on 4 vCPUs (AMD EPYC).", "Our DFT code, r²SCAN DFPT Γ-point phonons, permittivity and Born charges with their ground state (4 atoms, 144 k-points, 600-point k-mesh for the density and further k-points of its own for the field's response): 31 s on 4 vCPUs (AMD EPYC).", "pydefect, finite-size charge corrections, 12 runs: 2 to 3 s each on 4 vCPUs (AMD EPYC), summing to 27 s.", "Its runs, timed or not, include those on the perfect crystal, and the semilocal search for the defect's structures."]}}